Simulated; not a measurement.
{"material": "amorphous In₇₃Si₂₇ oxide", "nominal_atomic_percent": {"In": 27.7, "O": 62.05, "Si": 10.25}, "how_its_cells_were_made": "The learned potential PET-MAD-S 1.6 cooled 6 melts of about 101 atoms (starting temperature 3400 to 4100 K) at 76 to 91 K/ps, with its pressure corrected to DFT's, to 45% of their starting temperature, and then to 300 K in a few ps. VASP, in r²SCAN+rVV10 without spin, then relaxed each glass's atoms and volume at 0 K. Springs kept the hot anions from pairing. So fast a quench leaves more disorder than a real glass has, and the composition may really crystallise or unmix.", "cell": "Number 5 of 6. One cell's values scatter about the glass's.", "atoms_in_the_cell": {"In": 28, "O": 64, "Si": 11}, "structure": {"method": "A learned potential's quench, last relaxed in r²SCAN+rVV10 by our DFT code.", "cubic_cell_side_angstrom": 10.965, "positions_angstrom": {"In": [[0.87, 10.27, 4.34], [0.61, 1.13, 7.67], [10.42, 0.41, 1.15], [2.63, 3.69, 2.6], [6.91, 7.76, 8.04], [1.36, 4.1, 5.65], [7.5, 5.9, 0.25], [2.31, 9.21, 0.45], [1.71, 7.45, 6.06], [10.08, 5.97, 7.13], [0.26, 8.41, 9.19], [6.37, 0.35, 6.19], [2.47, 1.46, 10.46], [9.01, 1.0, 4.47], [6.88, 3.35, 2.8], [4.73, 5.54, 3.99], [4.58, 8.24, 5.74], [1.54, 4.76, 8.99], [10.27, 6.99, 3.71], [4.11, 5.23, 0.29], [10.19, 2.95, 10.32], [5.45, 8.39, 1.48], [7.3, 8.61, 3.99], [6.79, 2.31, 10.71], [8.82, 3.06, 7.26], [8.66, 10.84, 9.38], [0.3, 5.97, 0.79], [9.49, 9.49, 6.6]], "O": [[6.67, 0.25, 10.02], [0.75, 3.39, 3.71], [2.15, 4.7, 0.76], [2.85, 9.25, 6.71], [1.22, 2.7, 9.46], [4.57, 1.37, 6.16], [1.1, 10.95, 10.95], [7.26, 8.29, 0.26], [10.2, 5.13, 2.42], [2.59, 4.87, 7.22], [8.29, 4.97, 6.5], [5.61, 6.41, 0.88], [5.47, 3.99, 10.18], [3.36, 3.37, 4.66], [0.91, 7.73, 10.94], [6.58, 6.97, 6.07], [10.64, 4.94, 9.97], [1.95, 2.21, 6.43], [4.68, 10.19, 8.52], [2.56, 0.86, 4.34], [7.55, 9.85, 7.77], [8.03, 1.54, 6.25], [6.79, 1.22, 3.97], [7.74, 3.94, 0.92], [7.32, 3.26, 8.74], [0.35, 5.94, 5.31], [8.4, 10.0, 4.98], [5.78, 9.69, 5.19], [6.29, 1.65, 1.61], [9.33, 6.91, 0.34], [4.53, 0.14, 2.87], [4.47, 1.35, 10.23], [4.79, 4.15, 2.35], [9.11, 7.66, 7.78], [3.33, 7.82, 1.67], [8.9, 1.39, 10.95], [7.07, 5.88, 9.14], [5.53, 7.5, 3.53], [0.01, 8.57, 5.25], [3.78, 6.34, 5.89], [10.75, 3.97, 7.2], [9.75, 1.71, 8.56], [4.49, 9.82, 0.18], [3.42, 5.73, 9.29], [10.78, 2.7, 1.4], [6.72, 9.96, 2.36], [9.03, 2.96, 3.5], [6.61, 4.73, 4.48], [2.76, 5.8, 3.35], [2.41, 8.93, 9.29], [2.65, 8.27, 4.3], [10.73, 0.36, 5.86], [2.03, 10.24, 2.45], [2.73, 1.76, 1.75], [0.86, 6.86, 7.93], [5.26, 4.74, 7.57], [9.51, 9.64, 0.12], [10.37, 0.19, 3.13], [10.47, 10.12, 8.37], [4.77, 7.38, 7.89], [2.38, 0.39, 8.4], [8.95, 8.33, 2.48], [0.89, 7.4, 2.5], [8.43, 6.71, 4.49]], "Si": [[6.23, 4.49, 8.83], [3.25, 1.93, 5.48], [5.1, 10.83, 9.99], [4.0, 5.84, 7.64], [2.44, 7.36, 2.96], [7.45, 5.79, 5.4], [3.08, 9.9, 8.19], [6.1, 0.45, 2.7], [8.77, 8.38, 0.86], [2.99, 0.53, 2.77], [10.38, 3.53, 2.75]]}}, "density": {"method": "The volume that VASP's r²SCAN+rVV10 gave after the learned potential's quench.", "known_error": "It was 4% from the measured density (root mean square) in 45 oxide glasses and dense films.", "g_per_cm3": 5.73}, "thermal_conductivity": {"method": "Calculated by the harmonic theory of Allen and Feldman, in r²SCAN+rVV10 without spin, by our plane-wave PAW DFT code. That relaxed the cell's atoms again at its volume, to 0.003 eV/Å, and found its force constants by perturbation theory, at 500 eV and Γ. They were interpolated to 4×4×4 wavevectors, with the long-ranged forces of the Born charges. A mode's diffusivity sums its couplings to the others by the heat flux, and we gave that sum's delta function a Gaussian's standard deviation of 1.1 meV, which is four spacings of the lower half of the modes. The modes have Bose–Einstein statistics, and the structure is frozen at every temperature. Anharmonicity, the long free paths of sound waves, any electrons' heat and a film's interfaces are left out.", "known_error": "It usually reads low, and it failed its check on films. For about 55 bulk oxide glasses at room temperature, it gave a median 0.8 of the measured value, and 0.65 to 1.1 for eight in ten. About a quarter of those were measured as diffusivities, which we multiplied by our own heat capacities. For 19 oxide and nitride films the median was 0.8 too, but that range was 0.5 to 1.6, and it predicted the changes between one laboratory's films no better than assuming none. In–Zn and In–Ga–Zn oxides read 0.45 to 0.75, and no oxide of Hf or Zr could be checked. Other temperatures are nearly unchecked, and the cold values can be much lower still, as Si₃N₄'s was at 100 K.", "at_300_k_w_per_m_k": 0.681, "along_x_y_and_z_at_300_k_w_per_m_k": [0.7, 0.687, 0.655], "by_temperature_w_per_m_k": {"100 K": 0.392, "150 K": 0.51, "200 K": 0.588, "250 K": 0.642, "300 K": 0.681, "400 K": 0.73, "500 K": 0.758, "600 K": 0.775}}, "dielectric_response": {"method": "Perturbation theory in r²SCAN+rVV10 by our DFT code, on a shifted 2×2×2 mesh, with the ions' part from the harmonic modes at Γ. One soft mode can dominate that part in a cell.", "known_error": "These weren't themselves checked against measurements. In 356 oxide cells both constants were a median 2% above those of a method in VASP, whose static constant erred by about 25% against measured oxides. That one was 1.6 to 1.8 times too high for five of nine films with much La or Zr, and only 0.4 to 0.6 of the four highest measured constants, those of Nb₂O₅, SrTa₂O₆, LaLuO₃ and a bismuth borate.", "electronic_dielectric_constant": 3.76, "static_dielectric_constant": 14.1, "mean_born_charges_e": {"In": 3.26, "O": -1.99, "Si": 3.3}}, "run_times": ["r²SCAN+rVV10 relaxation, perturbation theory with a field and Allen–Feldman sums in our DFT code (103 atoms): 582 s on 16 vCPUs (AMD EPYC)."]}